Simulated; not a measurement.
{"formula": "BiCuW2O8", "space_group": "P-1", "property": "point defect", "of": {"defect": "O vacancy", "site": ["O", "2i", 0.4965, 0.7255, 0.9244]}, "method": {"name": "r²SCAN supercell at one k-point, searched from several starting structures in PBEsol, corrected for its size, and set against HSE06's band edges", "program": "VASP 6.6.1, with our DFT code for the band edges and the permittivity, and pydefect 0.10.1 for the correction", "known_error": "Seven anion vacancies' levels were 0.6 eV from measured ones on average; formation energies were 0.5 eV off for Schottky and Frenkel pairs, nearly all in halides, and a like calculation of neutral oxygen vacancies was 0.8 eV off."}, "notes": ["O₂ is taken as no richer than at 1000 K and 1 bar, and all else is at 0 K.", "The remaining notes are on the crystal's structure and ground state.", "A measured crystal that otherwise matches it is reported with a distortion to a lower symmetry, which the calculated one lacks.", "r²SCAN binds monovalent Cu in oxides too weakly against divalent Cu and the metal, by about 0.1 eV for each Cu atom in our test against measurement. So it makes Cu₂O unstable against CuO and Cu, though the real one is stable.", "r²SCAN puts Cu's and Ag's filled d levels too high, so such a compound's gap is typically 0.8 to 1.5 eV too narrow, and can close.", "With spin–orbit coupling a gap in r²SCAN is usually too narrow, so it needn't be nearer the real one than the gap without."], "caution": "Some of these results are doubtful; see the notes after them.", "structure": {"cell": {"a": 5.01, "b": 6.052, "c": 6.161, "alpha": 109.45, "beta": 92.08, "gamma": 112.49}, "sites": [["Bi", "1a", 0, 0, 0], ["Cu", "1f", 0.5, 0, 0.5], ["W", "2i", 0.2443, 0.4767, 0.6667], ["O", "2i", 0.003, 0.254, 0.7759], ["O", "2i", 0.032, 0.6899, 0.6623], ["O", "2i", 0.4608, 0.2968, 0.5227], ["O", "2i", 0.4965, 0.7255, 0.9244]], "relaxed_in": "r²SCAN", "starting_structure": "a measured one from the Crystallography Open Database"}, "values": {"host_band_gap_eV": 2.35, "stable_charges": [2, 1, 0, -1, -2], "transition_levels": [{"charges": "+2/+1", "above_valence_band_eV": 1.1, "below_conduction_band_eV": 1.25}, {"charges": "+1/0", "above_valence_band_eV": 1.17, "below_conduction_band_eV": 1.18}, {"charges": "0/-1", "above_valence_band_eV": 1.46, "below_conduction_band_eV": 0.9}, {"charges": "-1/-2", "above_valence_band_eV": 1.75, "below_conduction_band_eV": 0.6}], "formation_energy_with_fermi_level_at_valence_band_top_eV": {"+2": 0.87, "+1": 1.97, "0": 3.14, "-1": 4.6, "-2": 6.34}, "formation_energy_with_fermi_level_in_mid_gap_eV": 3.14, "growth_for_these_energies": {"favours_the_defect": "most", "chemical_potentials_from_elements_at_0_K_eV": {"O": -1.54}, "in_equilibrium_with": ["the phases into which the crystal would decompose, in its place", "elemental Cu", "solid CuO from the Materials Project"]}, "unpaired_electrons": {"+2": 0, "+1": 1, "0": 0, "-1": 1, "-2": 0}, "capture_of_a_carrier": {"charge_before": 1, "captures": "electron", "zero_phonon_line_eV": 1.18, "relaxation_energy_eV": 1.13, "mean_phonon_energy_meV": 27, "huang_rhys_factor": null, "classical_barrier_to_nonradiative_capture_eV": 0.0, "emission_peak_if_radiative_eV": null, "emission_width_at_300_K_eV": null}}, "ground_state": {"method": "r²SCAN", "program": "our DFT code", "energy_above_hull_meV_per_atom": 28, "magnetic_order": "none"}, "notes_on_the_results": {"notes": ["Charges from +2 to −2 were calculated, in a supercell of 60 atoms whose images lie 9.5 Å apart. There, at one mean-value k-point, away from Γ, VASP relaxed eleven defect structures with PBEsol, and then, with r²SCAN, the best at each charge that the defect held. A relaxation stops, often at its first step in the second functional, once it is predicted to gain under 4 meV more in the first or 8 meV in the second, and that gain is counted. One that runs out of steps may have up to 50 meV left. The size correction (after Kumagai and Oba) uses a static permittivity of 20 to 78 by axis. Of three sites it is on the one that is lowest at a charge of +2, by 0.11 and 0.32 eV in PBEsol. Its other charges were started only there, and on another site its levels may differ. Of the eight sites that O has, only three were calculated.", "Aligned by the mean electrostatic potential, HSE06's valence-band top lies 0.72 eV below r²SCAN's, and its conduction-band bottom 0.33 eV above r²SCAN's, whose gap is 1.29 eV with the supercell's settings. These values leave out spin–orbit coupling, which narrows the ground state's gap by 0.41 eV. Unless it is said below, a deep level stays put while those edges move, so its depth changes by that edge's shift.", "At a charge of +2, its nearest W (at first 1.79 Å away) moves about 0.35 Å outwards. At a charge of +1, with one unpaired electron and 80% of the atoms' spin on one W, its nearest W (at first 1.79 Å away) moves about 0.25 Å outwards. At a charge of 0, its nearest W (at first 1.79 Å away) moves by under 0.05 Å on average. At a charge of −1, with one unpaired electron and 75% of the atoms' spin on one W, its nearest W (at first 1.79 Å away) moves by under 0.05 Å on average. At a charge of −2, its nearest W (at first 1.79 Å away) moves about 0.05 Å inwards.", "These energies put the crystal 28 meV per atom above its competing phases of other formulas, which is within the functional's error, so it is taken as level with them, which narrows the chemical potentials' range or fixes them.", "At a charge of +1 the defect can capture an electron from the conduction-band bottom, which frees 1.18 eV. The atoms then move, by 16.1 amu^½ Å in mass-weighted distance, and give 1.13 eV to phonons, so the emission peaks at 0.04 eV. Of that relaxation, 0.24 eV is the correction for the cell's size, mostly for the ions' polarisation beyond it. The motion and its forces are only those within the cell. By the forces that set off that motion, the phonons' mean energy is 27 meV, and so the Huang–Rhys factor is 43. That makes the band 0.41 eV wide at half its height in the cold, and 0.59 eV at 300 K. The two states' parabolas cross 0.00 eV up, which is the classical barrier to capture without light. Any error in HSE06's gap passes into these energies. Stiff modes rule the phonons' mean energy, and far softer ones the atoms' motion, so that Huang–Rhys factor can't be trusted. By these energies so much of what the capture frees goes to phonons that it would hardly give light, so its peak and width are only for information. The electron is taken from its band's edge, though by this method it first traps itself in this crystal, by 0.27 eV, which would lower the zero-phonon line by as much. In our tests in GaN, this method's emission peaks were 0.15 to 0.9 eV too low.", "The charge +1 is stable by only 0.04 eV, which is within this method's error, so it may not be stable at all.", "The remaining notes are on the crystal's structure and ground state.", "The crystal's relaxation began in space group P1 with 12 atoms in the primitive cell, and ended within 0.03 Å of the higher symmetry of space group P-1."]}, "run_times": {"this_property": ["Our DFT code, r²SCAN single point (12 atoms, 64 k-points): 11 s on 4 vCPUs (AMD EPYC).", "Our DFT code, r²SCAN single point (12 atoms, 240 k-points): 10 s on 16 vCPUs (AMD EPYC).", "Our DFT code, HSE06 single point with band energies (12 atoms, 120 k-points, bands at 5 k-points): 4.8 min on 16 vCPUs (AMD EPYC).", "Our DFT code, r²SCAN single point with band energies (12 atoms, 120 k-points, bands at 4 k-points): 25 s on 4 vCPUs (AMD EPYC).", "Our DFT code, r²SCAN DFPT Γ-point phonons, permittivity and Born charges with their ground state (12 atoms, 150 k-points, further k-points of its own for the field's response): 81 s on 16 vCPUs (AMD EPYC).", "pydefect, finite-size charge corrections, 15 runs: 2 to 3 s each on 4 vCPUs, summing to 38 s.", "Its runs, timed or not, include those on the perfect crystal, and any on an element, but not those behind its hull of competing phases."]}}